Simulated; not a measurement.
{"formula": "Mn(SO4)2", "space_group": "R3", "property": "orbital make-up of the electronic states", "method": {"name": "r²SCAN+U (U = 1.7 eV on Mn), with Löwdin's projections of the states", "program": "our DFT code", "known_error": "In our tests on eleven compounds of Cr to Ni, VASP's U, which acts on other orbitals than our DFT code's, gave the d states 1 to 9 points more of the valence edge, in one made the lowest empty state another band's, and moved the d states' centre up by up to 0.4 eV and the anion's p down by up to 0.6 in the five where those were compared, while another choice of orbitals often changes a share by 10 to 60% of itself."}, "notes": ["Our DFT code projects the states on free atoms' orbitals, made orthogonal by Löwdin's method, and our own script averages over energy, so counts and shares are approximate.", "A shell's centre is the mean energy of the middle 80% of its filled states, over all its element's atoms, and its marks are the means around their 10% and 90% points. Its count includes its share of the bonds, so a formally empty shell has one too.", "What a shell has below the lowest energy that is counted, as in the 2s bands of N, O and F, is left out, so its count can be short.", "Energies are from the valence-band top, and states are counted down to −12 eV. A shell may have gaps between its marks, so its centre is a mean and needn't be a level. Weight in a distant band can pull a mark far out, and the centre too.", "The U lowers the filled states of the shell that it acts on and raises the empty ones, so these figures depend on its size.", "The shares of the highest filled and the lowest empty state are means over any states that are degenerate with them. Those within 0.3 eV can differ, since a flatter band nearby can outweigh that state.", "The rest of the states lies in shells that aren't named, such as most elements' outer s, or in no orbital, as between the atoms. Most metals' empty p shells aren't projected on, so their neighbours' counts and shares take in part of that weight.", "The remaining notes are on the crystal's structure and ground state.", "In our tests on oxides, the gap in r²SCAN with a U missed measured ones by 0.5 eV on average, and was about as often too wide as too narrow.", "r²SCAN+U can choose the wrong magnetic order, or give one to a crystal that really has none."], "values": {"filled_shells": {"Mn 3d": {"electrons_per_atom": 4.8, "centre_eV": -4.34, "lower_mark_eV": -7.6, "upper_mark_eV": -1.4}, "S 3p": {"electrons_per_atom": 1.2, "centre_eV": -6.19, "lower_mark_eV": -8.1, "upper_mark_eV": -2.7}, "O 2p": {"electrons_per_atom": 4.8, "centre_eV": -3.09, "lower_mark_eV": -7.7, "upper_mark_eV": -0.5}}, "shares_within_0.3_eV_of_the_valence_band_top_percent": {"O 2p": 95, "Mn 3d": 2, "S 3p": 1, "the rest": 2}, "shares_within_0.3_eV_of_the_conduction_band_bottom_percent": {"O 2p": 50, "Mn 3d": 43, "S 3p": 1, "the rest": 7}, "shares_of_the_highest_filled_state_percent": {"O 2p": 96, "Mn 3d": 2, "S 3p": 1, "the rest": 2}, "shares_of_the_lowest_empty_state_percent": {"O 2p": 49, "Mn 3d": 43, "S 3p": 1, "the rest": 7}, "other_spins_edge_below_the_valence_band_top_eV": 0.13, "other_spins_edge_above_the_conduction_band_bottom_eV": 1.87, "top_and_bottom_have_opposite_spins": false}, "structure": {"cell": {"a": 7.951, "c": 21.943}, "sites": [["Mn", "3a", 0, 0, 0], ["Mn", "3a", 0, 0, 0.1986], ["Mn", "3a", 0, 0, 0.508], ["S", "9b", 0, 0.7117, 0.6054], ["S", "9b", 0.0046, 0.3013, 0.1057], ["O", "9b", 0.0179, 0.2152, 0.0461], ["O", "9b", 0.0412, 0.838, 0.9415], ["O", "9b", 0.0841, 0.8607, 0.2501], ["O", "9b", 0.0942, 0.8651, 0.5556], ["O", "9b", 0.14, 0.6862, 0.3282], ["O", "9b", 0.1675, 0.4419, 0.4359], ["O", "9b", 0.1962, 0.4417, 0.8183], ["O", "9b", 0.2126, 0.4363, 0.1235]], "relaxed_in": "r²SCAN+U (U = 1.7 eV on Mn)", "starting_structure": "a calculated one from the Materials Project"}, "ground_state": {"method": "r²SCAN+U", "program": "our DFT code", "energy_above_hull_meV_per_atom": 46, "magnetic_order": "ferromagnetic"}, "run_times": {"this_property": ["Our DFT code, r²SCAN+U single point with density of states (33 atoms, 5×5×5 k-mesh, 9×9×9 k-mesh for the density of states, spin-polarised): 3.9 min on 16 vCPUs (AMD EPYC)."]}}